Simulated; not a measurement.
{"series": "dissociative adsorption, as the cover of the other sites changes (reaction: SiHCl₃(g) → SiCl₃* + H*; crystal: Ge; face: (001)-2×1; at the two atoms of one dimer (bare Ge and bare Sn))", "what_changes": "the cover of the other sites", "about": "These values are gathered from the members' own records, and the series may have further members that aren't given here. A pair of members is compared in the methods that have both. The methods disagree on it if two put it in opposite orders, each by more than any stated margin, and it's otherwise too close to tell if one is within that margin. Signs are counted likewise. A percentage is null where the mean size is within the margin. Agreement between methods doesn't show that they're right.", "quantities": [{"quantity": "the barrier from the lowest earlier minimum on the surface to the saddle, in eV"}, {"quantity": "the largest rise on the whole way from the reactants to the products, any desorption included, in eV"}, {"quantity": "the saddle's energy from the gas, in eV"}, {"quantity": "the adsorption energy, in eV", "methods_and_checks": [{"for": ["H"], "about": "Plane-wave PAW DFT on slabs in the DFT code, with no zero-point terms. A learned potential proposed the structures, r²SCAN+rVV10 converged them, and any other method is a single point on those. This sort of step missed our check against measurements. Against 3 measured activation energies of hydrides' and HCl's sticking on Si(001) and Ge(001), with zero-point terms added and the lowest of our mechanisms for each, r²SCAN+rVV10 was off by 0.33 eV on average (98% of their mean size), and too low in each. On the same structures the error was 0.26 eV (77%) in HSE06-D3(BJ), 0.21 eV (62%) in rev-vdW-DF2, 0.19 eV (57%) in RPBE. An apparent activation energy of sticking is only a rough measure of the saddle's energy from the gas. RPBE has no dispersion term, so can put a state that dispersion binds, as it does a large adsorbed molecule, far too high. The methods' agreement is therefore also counted without it. A value “on a cluster” is a hybrid's on the slab, corrected to the named method on a cluster that is cut from it, and so isn't independent of that hybrid's."}, {"for": ["none"], "about": "Plane-wave PAW DFT on slabs in the DFT code, with no zero-point terms. A learned potential proposed the structures, r²SCAN+rVV10 converged them, and any other method is a single point on those. This sort of step missed our check against measurements. Against 3 measured activation energies of hydrides' and HCl's sticking on Si(001) and Ge(001), with zero-point terms added and the lowest of our mechanisms for each, r²SCAN+rVV10 was off by 0.33 eV on average (98% of their mean size), and too low in each. On the same structures the error was 0.26 eV (77%) in HSE06-D3(BJ), 0.21 eV (62%) in rev-vdW-DF2, 0.19 eV (57%) in RPBE. An apparent activation energy of sticking is only a rough measure of the saddle's energy from the gas. RPBE has no dispersion term, so can put a state that dispersion binds, as it does a large adsorbed molecule, far too high. The methods' agreement is therefore also counted without it."}], "members": [{"member": "H", "r²SCAN+rVV10": -0.44, "HSE06-D3(BJ)": -0.62, "rev-vdW-DF2": -0.4, "RPBE": 0.26, "ωB97M-V on a cluster": -0.6}, {"member": "none", "r²SCAN+rVV10": -0.44, "HSE06-D3(BJ)": -0.62, "rev-vdW-DF2": -0.39, "RPBE": 0.27}], "agreement": {"margin": 0.03, "all methods but RPBE and ωB97M-V on a cluster": {"on_each_member's_sign": {"agree": 2, "disagree": 0}, "on_each_pair's_order": {"agree": 0, "disagree": 0, "too_close_to_tell": 1}}, "all methods": {"on_each_member's_sign": {"agree": 0, "disagree": 2}, "on_each_pair's_order": {"agree": 0, "disagree": 0, "too_close_to_tell": 1}}, "HSE06-D3(BJ) against r²SCAN+rVV10": {"on_each_member's_sign": {"agree": 2, "disagree": 0}, "on_each_pair's_order": {"agree": 0, "disagree": 0, "too_close_to_tell": 1}, "mean_difference": -0.18, "mean_absolute_difference_as_percent_of_the_mean_size": 40.9, "mean_absolute_difference_in_changes_between_members_as_percent_of_their_mean_size": null}, "rev-vdW-DF2 against r²SCAN+rVV10": {"on_each_member's_sign": {"agree": 2, "disagree": 0}, "on_each_pair's_order": {"agree": 0, "disagree": 0, "too_close_to_tell": 1}, "mean_difference": 0.045, "mean_absolute_difference_as_percent_of_the_mean_size": 10.2, "mean_absolute_difference_in_changes_between_members_as_percent_of_their_mean_size": null}, "RPBE against r²SCAN+rVV10": {"on_each_member's_sign": {"agree": 0, "disagree": 2}, "on_each_pair's_order": {"agree": 0, "disagree": 0, "too_close_to_tell": 1}, "mean_difference": 0.705, "mean_absolute_difference_as_percent_of_the_mean_size": 160.2, "mean_absolute_difference_in_changes_between_members_as_percent_of_their_mean_size": null}}}, {"quantity": "the reaction energy, in eV", "methods_and_checks": [{"for": ["H"], "about": "Plane-wave PAW DFT on slabs in the DFT code, with no zero-point terms. A learned potential proposed the structures, r²SCAN+rVV10 converged them, and any other method is a single point on those. This sort of step missed our check against measurements. Against 3 measured activation energies of hydrides' and HCl's sticking on Si(001) and Ge(001), with zero-point terms added and the lowest of our mechanisms for each, r²SCAN+rVV10 was off by 0.33 eV on average (98% of their mean size), and too low in each. On the same structures the error was 0.26 eV (77%) in HSE06-D3(BJ), 0.21 eV (62%) in rev-vdW-DF2, 0.19 eV (57%) in RPBE. An apparent activation energy of sticking is only a rough measure of the saddle's energy from the gas. RPBE has no dispersion term, so can put a state that dispersion binds, as it does a large adsorbed molecule, far too high. The methods' agreement is therefore also counted without it. A value “on a cluster” is a hybrid's on the slab, corrected to the named method on a cluster that is cut from it, and so isn't independent of that hybrid's."}, {"for": ["none"], "about": "Plane-wave PAW DFT on slabs in the DFT code, with no zero-point terms. A learned potential proposed the structures, r²SCAN+rVV10 converged them, and any other method is a single point on those. This sort of step missed our check against measurements. Against 3 measured activation energies of hydrides' and HCl's sticking on Si(001) and Ge(001), with zero-point terms added and the lowest of our mechanisms for each, r²SCAN+rVV10 was off by 0.33 eV on average (98% of their mean size), and too low in each. On the same structures the error was 0.26 eV (77%) in HSE06-D3(BJ), 0.21 eV (62%) in rev-vdW-DF2, 0.19 eV (57%) in RPBE. An apparent activation energy of sticking is only a rough measure of the saddle's energy from the gas. RPBE has no dispersion term, so can put a state that dispersion binds, as it does a large adsorbed molecule, far too high. The methods' agreement is therefore also counted without it."}], "members": [{"member": "H", "r²SCAN+rVV10": -1.54, "HSE06-D3(BJ)": -1.73, "rev-vdW-DF2": -1.16, "RPBE": -0.53, "ωB97M-V on a cluster": -1.72}, {"member": "none", "r²SCAN+rVV10": -1.4, "HSE06-D3(BJ)": -1.58, "rev-vdW-DF2": -1.07, "RPBE": -0.42}], "agreement": {"margin": 0.03, "all methods but RPBE and ωB97M-V on a cluster": {"on_each_member's_sign": {"agree": 2, "disagree": 0}, "on_each_pair's_order": {"agree": 1, "disagree": 0}}, "all methods": {"on_each_member's_sign": {"agree": 2, "disagree": 0}, "on_each_pair's_order": {"agree": 1, "disagree": 0}}, "HSE06-D3(BJ) against r²SCAN+rVV10": {"on_each_member's_sign": {"agree": 2, "disagree": 0}, "on_each_pair's_order": {"agree": 1, "disagree": 0}, "mean_difference": -0.185, "mean_absolute_difference_as_percent_of_the_mean_size": 12.6, "mean_absolute_difference_in_changes_between_members_as_percent_of_their_mean_size": 7.1}, "rev-vdW-DF2 against r²SCAN+rVV10": {"on_each_member's_sign": {"agree": 2, "disagree": 0}, "on_each_pair's_order": {"agree": 1, "disagree": 0}, "mean_difference": 0.355, "mean_absolute_difference_as_percent_of_the_mean_size": 24.1, "mean_absolute_difference_in_changes_between_members_as_percent_of_their_mean_size": 35.7}, "RPBE against r²SCAN+rVV10": {"on_each_member's_sign": {"agree": 2, "disagree": 0}, "on_each_pair's_order": {"agree": 1, "disagree": 0}, "mean_difference": 0.995, "mean_absolute_difference_as_percent_of_the_mean_size": 67.7, "mean_absolute_difference_in_changes_between_members_as_percent_of_their_mean_size": 21.4}}}]}